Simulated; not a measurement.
{"formula": "Ca(OH)2", "space_group": "P-3m1", "property": "the optical frequencies, with the atoms that move in each", "method": {"name": "lattice dynamics at Γ, starting from the crystal as relaxed in HSEsol", "program": "our DFT code", "run_in": "HSEsol", "as_run": ["Our DFT code calculated the vibrations at Γ by perturbation theory in HSEsol, for the relaxed crystal."], "in_general": "The harmonic frequencies at the zone centre of the primitive cell are calculated in the ground state's own method and magnetic order, for a metal or an insulator. They leave out the longitudinal shift, anharmonicity and the rest of the zone, so they can't show that a crystal is stable. Against 15 or more crystals' measurements, r²SCAN's and HSE06's highest frequency was typically 2 or 3% off, more if soft. Our DFT code gives the force constants, or VASP the forces on displaced atoms, from which our own scripts take them. The scripts impose the crystal's symmetry and the acoustic sum rule, and find the modes."}, "notes": ["Our DFT code calculated the vibrations at Γ by perturbation theory in HSEsol, for the relaxed crystal."], "structure": {"cell": {"a": 3.554, "c": 4.801}, "sites": [["Ca", "1a", 0, 0, 0], ["O", "2d", "1/3", "2/3", 0.2365], ["H", "2d", "1/3", "2/3", 0.4367]], "relaxed_in": "HSEsol", "starting_structure": "a measured one from the Crystallography Open Database"}, "values": {"lowest_optical_vibration_at_Γ_in_cm⁻¹": 257, "highest_vibration_at_Γ_without_the_longitudinal_shift_in_cm⁻¹": 3843}, "notes_on_the_results": {"notes": ["Optical vibrations at Γ in cm⁻¹, each with the element that has the largest share of its kinetic energy: 257 (×2, 99% O), 287 (×2, 56% O), 353 (×2, 92% H), 357 (51% O), 373 (94% O), 717 (×2, 99% H), 3819 (94% H), 3843 (94% H). In a polar crystal these are the transverse frequencies.", "Each element's frequency in cm⁻¹, if one of its atoms moved in every primitive cell, all in step, with the other atoms held, as a root mean square over sites and directions: Ca 217, O 597 and H 2195. That leaves out the forces between an atom and its own copies, the nearest 3.6 Å away, so an atom that moved alone could be far faster. The root mean square of all the frequencies at Γ, with the three acoustic ones as zero, is 1442 cm⁻¹."]}, "run_times": {"this_calculation": ["Our DFT code, HSEsol DFPT Γ-point phonons with their ground state (5 atoms, 240 k-points): 83 s on 16 vCPUs (AMD EPYC)."]}}